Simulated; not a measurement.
{"material": "amorphous Sn₇₇Zn₂₃ oxide", "family": "amorphous oxide semiconductors", "design": {"base": "Sn", "second": "Zn", "second_percent": 23, "third": null, "third_percent": 0, "fourth": null, "fourth_percent": 0}, "nominal_atomic_percent": {"O": 63.9, "Sn": 27.8, "Zn": 8.3}, "method": "One cell of this glass, which learned potentials quenched from the melt and DFT then relaxed. One cell's values scatter about the glass's. Springs kept the hot anions from pairing. So fast a quench leaves more disorder than a real glass has, and the composition may really crystallise or unmix. VASP then calculated the cells in r²SCAN+rVV10 at one k-point, without spin. A cell counts as relaxed if no force is over 0.15 eV/Å. A learned potential proposes how the ions follow a strain or a field, and directions in which it slides are pinned. That can leave one cell's modulus a fifth too high. The moduli are Voigt's averages, an upper bound. Neighbours are counted within 1.32 times the cation's usual distance to its three nearest anions, and their means are over the cations. The mean bond length averages each kind of bond's median. The formation energy is from the elements' crystals and molecules, whose runs had their own cutoff and k-meshes, with no correction. The electrons' responses are plain r²SCAN's. ε∞ is from our DFT code, by perturbation theory on a 3×3×3 mesh, with the cells as VASP had relaxed them. The ions' part of κ is VASP's, with Born charges from a finite field at one k-point. The spectrum is VASP's, of independent electrons on a 3×3×3 mesh, with the empty bands raised by HSE06's shift. Tauc's line is fitted where α is 30,000 to 200,000 per cm, and no gap is given where it ends well below the cells' lowest transitions. The index is at 633 nm, from our DFT code's ε∞, with that spectrum's dispersion.", "check_against_measurements": {"summary": "Against measurements on dense films and bulk glasses of oxides and oxynitrides, this method's mean error, and its root-mean-square error in a change, were: density 1% low and 5% (45 cases); Young's modulus 18% low and 21% (29 cases); index 1% high and 3% (34 cases); dielectric constant κ 3% low and 37% (76 cases); Tauc gap 13% low and 23% (31 cases, and 1 with no value). Over amorphous materials of all sorts, they were 1% high and 2% for 50 bond lengths, and 1% high and 13% for 53 coordination numbers. No formation energy or thermal conductivity was compared. Those cases had ε∞ from VASP's finite field at one k-point, so the index and κ with our DFT code's ε∞ haven't been compared with measurements.", "properties": {"density": {"bar": "met", "least_change_taken_as_resolved": "12%"}, "Young's modulus": {"bar": "missed, with an error in a change of 21% (23% among films), against a bar of 11% and 64% for predicting no change", "least_change_taken_as_resolved": "26%"}, "refractive index": {"bar": "missed, with an error in a change of 4.1% among films, against a bar of 3.5% and 19% for predicting no change", "least_change_taken_as_resolved": "7%"}, "dielectric constant κ": {"bar": "missed, with an error in a change of 37% (45% among films), against a bar of 15% and 90% for predicting no change", "least_change_taken_as_resolved": "57%"}, "mean bond length": {"bar": "missed, with an error in a change of 2.7% among films, against a bar of 2% and 22% for predicting no change", "least_change_taken_as_resolved": "4%"}, "mean coordination number": {"bar": "missed, with an error in a change of 13% (15% among films), against a bar of 10% and 69% for predicting no change", "least_change_taken_as_resolved": "17%"}}}, "atoms_in_the_cell": {"O": 64, "Sn": 28, "Zn": 8}, "density_g_per_cm3": 6.538, "youngs_modulus_gpa": 123.931, "mean_coordination": 5.667, "mean_bond_length_angstrom": 2.062, "formation_energy_ev_per_atom": -1.72, "static_dielectric_constant": 16.017, "refractive_index": 2.156, "bulk_modulus_gpa": 105.955, "shear_modulus_gpa": 47.481, "electronic_dielectric_constant": 4.393, "hse06_gap_between_levels_at_gamma_ev": 2.108, "failures": [], "structure_from_the_learned_potential": {"cubic_cell_side_angstrom": 10.707, "positions_angstrom": {"O": [[10.626, 0.307, 4.354], [6.133, 7.426, 1.44], [0.773, 9.704, 7.55], [7.52, 0.284, 4.259], [5.086, 6.786, 6.148], [3.093, 3.565, 2.535], [9.213, 0.459, 6.828], [5.615, 5.086, 2.464], [3.132, 8.728, 7.06], [5.342, 5.511, 10.322], [8.851, 5.008, 1.653], [8.613, 7.8, 1.052], [6.728, 5.214, 7.678], [7.398, 2.182, 6.247], [6.783, 7.809, 4.106], [2.555, 6.616, 8.598], [0.472, 7.391, 0.022], [5.21, 10.614, 9.728], [3.644, 9.082, 2.031], [2.438, 9.4, 10.146], [8.324, 9.714, 8.867], [7.729, 5.442, 4.522], [7.619, 4.37, 10.261], [5.382, 4.097, 4.907], [9.133, 8.509, 3.562], [5.137, 1.433, 3.83], [10.491, 2.817, 5.361], [10.215, 5.926, 4.588], [10.52, 8.261, 5.705], [0.982, 3.987, 0.304], [3.908, 2.773, 10.175], [5.312, 7.947, 8.85], [9.289, 2.408, 8.938], [4.289, 4.37, 7.672], [8.07, 7.564, 6.836], [2.714, 6.414, 0.709], [4.756, 9.786, 4.79], [0.987, 1.835, 2.289], [3.553, 1.013, 1.665], [0.536, 4.27, 3.053], [0.998, 1.569, 7.591], [10.261, 7.455, 8.254], [6.386, 2.376, 8.782], [6.452, 10.491, 7.245], [2.099, 6.633, 5.833], [0.894, 9.772, 2.027], [8.456, 2.621, 3.555], [7.894, 7.096, 9.473], [2.252, 9.389, 4.575], [4.77, 1.903, 6.702], [1.176, 7.429, 2.928], [9.272, 4.531, 6.861], [9.081, 2.022, 0.969], [9.975, 5.244, 9.572], [3.8, 6.69, 3.772], [1.28, 4.41, 8.133], [6.173, 2.58, 1.538], [1.142, 1.43, 10.551], [8.792, 10.47, 1.931], [3.069, 0.332, 8.099], [2.595, 1.259, 4.732], [10.414, 10.131, 10.248], [2.291, 4.204, 5.014], [6.24, 10.319, 1.938]], "Sn": [[9.081, 1.334, 5.052], [3.486, 10.67, 3.387], [2.418, 2.564, 0.897], [1.98, 8.271, 1.118], [10.573, 3.167, 7.49], [9.477, 3.715, 0.041], [1.401, 2.68, 4.042], [8.694, 7.217, 4.991], [9.26, 4.479, 3.542], [9.503, 8.353, 10.053], [1.346, 7.774, 7.313], [8.656, 5.906, 8.071], [4.938, 6.118, 8.372], [1.299, 0.119, 9.106], [3.725, 8.059, 5.306], [1.554, 5.824, 4.012], [10.511, 0.568, 1.239], [7.461, 1.236, 2.259], [0.336, 9.109, 3.889], [4.532, 1.478, 8.731], [5.742, 6.044, 4.295], [5.917, 0.601, 5.512], [7.882, 1.012, 8.223], [1.321, 5.659, 9.92], [4.981, 3.253, 3.053], [5.996, 3.563, 6.787], [7.347, 6.128, 0.527], [7.444, 8.786, 2.391]], "Zn": [[6.826, 8.712, 8.035], [4.635, 10.276, 0.77], [4.484, 6.325, 1.335], [5.836, 3.549, 10.48], [3.91, 9.235, 8.839], [2.612, 4.757, 6.816], [1.948, 0.299, 6.31], [9.532, 9.284, 7.131]]}}, "structure_relaxed_by_dft": {"cubic_cell_side_angstrom": 10.735, "positions_angstrom": {"O": [[10.634, 0.305, 4.35], [6.154, 7.453, 1.457], [0.771, 9.713, 7.588], [7.533, 0.286, 4.275], [5.103, 6.807, 6.164], [3.106, 3.571, 2.547], [9.216, 0.448, 6.838], [5.636, 5.108, 2.476], [3.138, 8.747, 7.079], [5.361, 5.532, 10.349], [8.865, 5.021, 1.666], [8.627, 7.832, 1.045], [6.766, 5.221, 7.69], [7.422, 2.195, 6.263], [6.814, 7.84, 4.118], [2.532, 6.628, 8.61], [0.466, 7.407, 0.028], [5.215, 10.636, 9.745], [3.651, 9.11, 2.029], [2.437, 9.413, 10.163], [8.338, 9.746, 8.901], [7.752, 5.463, 4.528], [7.643, 4.386, 10.29], [5.412, 4.118, 4.922], [9.169, 8.506, 3.555], [5.15, 1.449, 3.844], [10.521, 2.809, 5.384], [10.245, 5.943, 4.601], [10.544, 8.286, 5.719], [0.995, 4.001, 0.316], [3.925, 2.772, 10.21], [5.332, 7.968, 8.85], [9.298, 2.425, 8.944], [4.309, 4.389, 7.689], [8.091, 7.585, 6.852], [2.725, 6.437, 0.705], [4.756, 9.819, 4.802], [0.987, 1.841, 2.301], [3.557, 1.013, 1.674], [0.532, 4.281, 3.06], [0.967, 1.544, 7.615], [10.283, 7.464, 8.278], [6.402, 2.373, 8.814], [6.473, 10.523, 7.253], [2.097, 6.659, 5.84], [0.895, 9.797, 2.032], [8.489, 2.627, 3.561], [7.92, 7.103, 9.503], [2.25, 9.415, 4.589], [4.783, 1.909, 6.721], [1.193, 7.452, 2.94], [9.34, 4.567, 6.876], [9.099, 2.022, 0.956], [10.011, 5.25, 9.597], [3.824, 6.713, 3.781], [1.313, 4.384, 8.179], [6.202, 2.597, 1.56], [1.154, 1.428, 10.584], [8.826, 10.507, 1.953], [3.072, 0.343, 8.122], [2.591, 1.261, 4.737], [10.445, 10.154, 10.28], [2.285, 4.221, 5.034], [6.272, 10.352, 1.925]], "Sn": [[9.101, 1.336, 5.068], [3.482, 10.694, 3.396], [2.424, 2.571, 0.905], [1.981, 8.295, 1.117], [10.613, 3.174, 7.516], [9.497, 3.73, 0.05], [1.397, 2.691, 4.059], [8.724, 7.238, 5.006], [9.284, 4.496, 3.553], [9.528, 8.378, 10.076], [1.346, 7.793, 7.333], [8.694, 5.925, 8.092], [4.987, 6.127, 8.393], [1.304, 0.117, 9.133], [3.734, 8.082, 5.321], [1.548, 5.838, 4.022], [10.542, 0.572, 1.243], [7.483, 1.242, 2.278], [0.333, 9.136, 3.896], [4.542, 1.483, 8.754], [5.764, 6.073, 4.306], [5.922, 0.606, 5.524], [7.9, 1.014, 8.241], [1.323, 5.674, 9.955], [4.998, 3.275, 3.068], [6.012, 3.571, 6.801], [7.356, 6.146, 0.529], [7.473, 8.815, 2.399]], "Zn": [[6.847, 8.741, 8.042], [4.647, 10.304, 0.769], [4.49, 6.363, 1.361], [5.855, 3.554, 10.518], [3.918, 9.252, 8.858], [2.621, 4.792, 6.839], [1.951, 0.3, 6.325], [9.559, 9.314, 7.147]]}}, "run_times": ["melt and quench on the learned potential PET-MAD-S 1.6, 2 runs (100 atoms): 2,431 to 2,983 s each on 16 vCPUs (Intel Xeon).", "r²SCAN response to a field in our DFT code, 4 runs (100 to 102 atoms): 27 to 34 s each on one H100."]}